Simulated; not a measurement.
{"formula": "RaEu2PdO5", "space_group": "P4/mbm", "property": "effective masses", "method": {"name": "r²SCAN without spin–orbit coupling or phonons, as the bare bands' conductivity masses, averaged over each edge's carriers at 300 K", "program": "The DFT code and BoltzTraP2 26.3.1"}, "notes": ["A carrier's mass is the harmonic mean over directions.", "The distance to the next band is the least at one k-point, among the states within 0.1 eV of the edge.", "The masses are averaged over magnetic domains.", "A density-of-states mass is that of one band with both spins which would hold as many carriers.", "Spin–orbit coupling on its heavy atoms can change the masses markedly.", "The moments are held in their order, which a real crystal may have lost at 300 K. Another order, even of nearly the same energy, can halve or double a heavy mass.", "Coordinates of k are in the reciprocal axes of the conventional cell.", "The remaining notes are on the crystal's structure and ground state.", "Nearly all the compounds of Ra from which the hull is built are copies of like elements' compounds, so a missing competing phase is likelier than usual.", "r²SCAN puts Eu's filled 4f levels too high, which narrows the gap of a compound of divalent Eu or closes it, and its volume can be 5% too small. It also binds trivalent Eu too weakly, by about 0.6 eV for each Eu atom beyond its usual error, in our test against measurement.", "Beside the open 4f shell of trivalent Ce, Eu or Yb, the gap in r²SCAN usually opens at the 4f levels, and was 4 to 8 times too narrow in our tests on five oxides.", "r²SCAN can choose the wrong magnetic order, or give one to a crystal that really has none."], "caution": "Some of these results are doubtful; see the notes after them.", "structure": {"cell": {"a": 6.711, "c": 5.933}, "sites": [["Ra", "2a", 0, 0, 0], ["Eu", "4h", 0.1743, 0.6743, 0.5], ["Pd", "2d", 0, 0.5, 0], ["O", "2b", 0, 0, 0.5], ["O", "8k", 0.3603, 0.8603, 0.253]], "relaxed_in": "r²SCAN", "starting_structure": "a guess, made by putting other elements into another crystal's structure, with its cell estimated from like compounds, by learned potentials and a fit to DFT's volumes"}, "values": {"electron_mass_mₑ": 12, "electron_masses_by_direction_mₑ": {"in the ab plane": 11, "along c": 17}, "electron_density_of_states_mass_mₑ": 7.2, "effective_density_of_conduction_states_at_300_K_per_cm3": 4.9e+20, "conduction_bottom_at": "R", "distance_to_the_next_conduction_band_of_its_spin_eV": 0.0, "distance_to_the_conduction_bottom_of_the_other_spin_eV": 2.43, "hole_mass_mₑ": 6.8, "hole_masses_by_direction_mₑ": {"in the ab plane": 8.7, "along c": 4.7}, "hole_density_of_states_mass_mₑ": 6.8, "effective_density_of_valence_states_at_300_K_per_cm3": 4.5e+20, "valence_top_at": "near k = (0, 0, 0.38)", "distance_to_the_next_valence_band_of_its_spin_eV": 0.0, "distance_to_the_valence_top_of_the_other_spin_eV": 0.3}, "ground_state": {"method": "r²SCAN", "program": "dft", "energy_above_hull_meV_per_atom": 0, "magnetic_order": "ferromagnetic", "kind_of_order_is_decided_in_this_method": false}, "notes_on_the_results": {"notes": ["HSE06 puts the valence top at Z, so the holes' masses may differ from these.", "The gap of these bands, 0.10 eV, is well under HSE06's, 2.28, so their edges may be other states than the real ones, or have other shapes.", "The remaining notes are on the crystal's structure and ground state.", "Its Eu has a moment of about 6 μB, which marks it as trivalent, or nearly so. The real trivalent ion has no moment in its ground state, since its orbital moment, which is left out here, cancels its spin. r²SCAN also puts its one empty majority-spin 4f level at or just above the Fermi level, which closes any real gap or makes it far too narrow.", "The magnetic order is undecided, since the states that were compared may fill their orbitals differently.", "A distortion to a lower symmetry shifts atoms by up to 0.08 Å, which is averaged out in the structure that is given."], "on_the_method": {"known_error": "We have no test on magnets or on bands as narrow as its electrons' and holes', whose masses depend strongly on the functional, and whose real carriers often hop as small polarons."}}, "run_times": {"this_property": ["r²SCAN single point with band energies, 6 runs (18 atoms, 160 k-points, spin-polarised): from 3.6 min (bands at 265 k-points) to 11 min (bands at 320 k-points) on 16 vCPUs, summing to 42 min.", "BoltzTraP2, band interpolation and Boltzmann transport (18 atoms, 17 bands, 527 irreducible k-points): 7 s on 4 vCPUs (AMD EPYC).", "Together these used 11 vCPU-hours."]}}